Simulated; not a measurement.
{"formula": "YZr", "space_group": "Pmmn", "property": "relaxed structure and formation energy", "method": {"name": "r²SCAN", "program": "dft", "known_error": "On alloys and other crystals with few anions or none in our tests, it missed measured formation enthalpies by 0.05 eV per atom and volumes by 1.5% on average. Its competing phases and elements may have used any of our builds. Put on one zero, their energies agreed within 0.13 meV per atom in nine of ten, but about one magnetic run in fifty ended in another state."}, "notes": ["A learned potential took the relaxation's first steps, and DFT finished it. No distortion of lower symmetry was looked for, except any that an order of spins or orbitals brings, so the crystal may be unstable against one.", "The hull is built from a list of measured and predicted phases of these elements, in the same method. Most of those were relaxed by a learned potential and then loosely by DFT, which in a few left the potential's cell as it was.", "In our tests the cohesive energies of 22 transition metals missed by 0.4 eV per atom on average, and a compound carries its elements' errors in proportion.", "The states at the Fermi level are averaged over about 0.1 eV.", "A label such as Y1 counts that element's sites, in the structure's order.", "The formation energy is relative to hcp Y (ferromagnetic in r²SCAN, unlike the real metal; the moments lower that metal by about 40 meV per Y atom) and ω-Zr (lower in r²SCAN than its usual form)."], "caution": "Some of these results are doubtful; see the notes after them.", "values": {"formation_energy_eV_per_atom": 0.088, "energy_above_hull_meV_per_atom": 88, "cohesive_energy_eV_per_atom": 4.82, "band_gap_eV": 0.0, "states_at_fermi_level_per_eV_per_atom": 1.11, "unenhanced_sommerfeld_coefficient_mJ_per_K2_per_mol_of_atoms": 2.61, "density_g_per_cm3": 5.39, "volume_Å3_per_atom": 27.75, "magnetic_order": "ferromagnetic", "kind_of_order_is_decided_in_this_method": false, "net_moment_μB_per_formula_unit": 0.18, "dimensions_of_bonding": 3, "is_polar": false, "nearest_neighbours_Å": {"Zr–Zr": 3.14, "Y–Y": 3.35}, "neighbours": {"Y1": "10 Y at 3.35 to 3.82 Å and 2 Zr at 3.57 Å [anticuboctahedron]", "Y2": "6 Y (2 at 3.35, 2 at 3.40 and 2 at 3.82 Å) and 6 Zr (4 at 3.37 and 2 at 3.40 Å) [anticuboctahedron]", "Zr1": "10 Zr at 3.14 to 3.40 Å and 2 Y at 3.40 Å [anticuboctahedron]", "Zr2": "6 Zr (2 at 3.14, 2 at 3.24 and 2 at 3.40 Å) and 6 Y (4 at 3.37 and 2 at 3.57 Å) [anticuboctahedron]"}, "lowest_mixture_of_other_formulas": [{"formula": "Y", "share_of_atoms": 0.5}, {"formula": "Zr", "share_of_atoms": 0.5}], "energy_above_that_mixture_meV_per_atom": 88}, "structure": {"origin_choice": 2, "cell": {"a": 3.401, "b": 5.375, "c": 12.142}, "sites": [["Y", "2a", 0.25, 0.25, 0.0583], ["Y", "2b", 0.25, 0.75, 0.2236], ["Zr", "2a", 0.25, 0.25, 0.5341], ["Zr", "2b", 0.25, 0.75, 0.6836]], "relaxed_in": "r²SCAN", "before_relaxation": {"source": "a calculated one from the Open Quantum Materials Database", "space_group": "Pmmn", "origin_choice": 2, "cell": {"a": 3.39, "b": 5.395, "c": 11.933}, "sites": [["Y", "2a", 0.25, 0.25, 0.0551], ["Y", "2b", 0.25, 0.75, 0.2238], ["Zr", "2a", 0.25, 0.25, 0.5331], ["Zr", "2b", 0.25, 0.75, 0.6874]]}}, "notes_on_the_results": {"notes": ["Another structure of this formula, one from OQMD in space group Pbcm, lies 23 meV per atom below the crystal. That structure has a formation energy of 0.065 eV per atom and 28.3 Å³ per atom, and is listed with 8 atoms in its primitive cell. On its own mesh of k-points, that structure's gap is zero in r²SCAN.", "The magnetic order is undecided, since the lowest states are too close to rank with confidence. DFT often gives a metal weak moments that the real one lacks, so this one's may not be real."]}, "run_times": {"relaxation_and_ground_state": ["The learned potential PET-MAD, first guess at the structure, which DFT may not use (8 atoms): 13 s on 4 vCPUs (AMD EPYC).", "r²SCAN single point, 13 runs (8 atoms): from 14 s (140 k-points, light settings) to 54 s (140 k-points, spin-polarised, light settings) on 4 vCPUs, summing to 7.2 min.", "r²SCAN single point (8 atoms, 396 k-points, spin-polarised): 29 s on 16 vCPUs (Intel Xeon).", "r²SCAN relaxation (8 atoms, 160 k-points, spin-polarised, 4 steps): 30 s on 16 vCPUs (Intel Xeon).", "r²SCAN single point with band energies (8 atoms, 396 k-points, bands at 202 k-points, spin-polarised): 51 s on 16 vCPUs (Intel Xeon).", "Together these used 59 vCPU-minutes."]}}